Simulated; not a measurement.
{"formula": "FeZn5", "space_group": "Cm", "property": "Bader charges", "method": {"name": "r²SCAN, with Bader's analysis of the density", "program": "our DFT code", "known_error": "In our tests on over 100 crystals, our DFT code's and VASP's mean charges of an element differed by 0.01 e in the median, and by about 0.3 e at most, in perchlorates, where our DFT code's match a calculation with all the electrons."}, "notes": ["A Bader charge is not an oxidation state: in a salt it's usually smaller, and in an alloy it also counts how the atoms share the space.", "Our own script averages the atoms' charges, and gives any maximum of the density on a bond between two like atoms of a non-metal or metalloid to those atoms.", "Electrons between the atoms, as in an electride, count as an atom's unless the density has a maximum there.", "The remaining notes are on the crystal's structure and ground state.", "r²SCAN puts the magnetic metals Cr, Fe and Co too low in energy beside many of their compounds, so one that has been made can seem unstable, most of all where that element is among its competing phases.", "r²SCAN can give a metal moments that are too large, or that the real one lacks, and can choose the wrong order."], "caution": "The crystal's structure or ground state is in some doubt; see the notes after the results.", "structure": {"cell": {"a": 9.84, "b": 2.647, "c": 6.407, "beta": 103.81}, "sites": [["Fe", "2a", 0, 0, 0], ["Zn", "2a", 0.0589, 0, 0.6326], ["Zn", "2a", 0.3363, 0, 0.6748], ["Zn", "2a", 0.3967, 0, 0.2786], ["Zn", "2a", 0.6668, 0, 0.3383], ["Zn", "2a", 0.7267, 0, 0.9596]], "relaxed_in": "r²SCAN", "starting_structure": "a calculated one from the Alexandria database"}, "values": {"mean_charges_e": {"Fe": 0.08, "Zn": -0.02}, "mean_basin_volumes_Å3": {"Fe": 13.0, "Zn": 13.6}}, "ground_state": {"method": "r²SCAN", "program": "our DFT code", "energy_above_hull_meV_per_atom": 31, "magnetic_order": "ferromagnetic", "kind_of_order_is_decided_in_this_method": false}, "notes_on_the_results": {"notes": ["The remaining notes are on the crystal's structure and ground state.", "Another structure of this formula, one from Alexandria in space group Cmmm, lies 16 meV per atom below the crystal.", "The magnetic order is undecided, since the lowest states are too close to rank with confidence."]}, "run_times": {"this_property": ["Our DFT code, r²SCAN single point with Bader charges (6 atoms, 1,280 k-points, spin-polarised): 1.8 min on 16 vCPUs (Intel Xeon)."]}}